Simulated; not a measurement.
{"formula": "EuPdF6", "space_group": "R-3", "property": "magnetic ordering temperature, exchange couplings and magnons", "method": {"name": "r²SCAN+U (U = 5.4 eV on Eu) linear response, with a classical Monte Carlo", "program": "The DFT code and UppASD 6.0.2", "known_error": "Our tests had too few crystals with such spins to give its error."}, "notes": ["In our tests on weakly coupled magnets, this response put near neighbours' couplings up to 4 meV too far in favour of the calculated order, which can be more than europium's whole coupling in a salt.", "The spins are turned slightly, with all the electrons free to relax, and the energy is mapped on E = −Σ J e·e over pairs of unit vectors, so a positive J favours parallel spins.", "The response is on a k-mesh of 120 points, with 172 empty bands and a smearing of 0.05 eV.", "The Curie–Weiss temperature is much rougher than an ordering temperature, and can have the wrong sign where couplings compete.", "With a U the couplings and magnons may still be too strong. Classical spins order too low, which can hide that in the temperature.", "The remaining notes are on the crystal's structure and ground state.", "r²SCAN puts Eu's filled 4f levels too high, which narrows the gap of a compound of divalent Eu or closes it, and its volume can be 5% too small. It also binds trivalent Eu too weakly, by about 0.6 eV for each Eu atom beyond its usual error, in our test against measurement.", "Beside the open 4f shell of trivalent Ce, Eu or Yb, the gap in r²SCAN usually opens at the 4f levels, and was 4 to 8 times too narrow in our tests on five oxides.", "r²SCAN can choose the wrong magnetic order, or give one to a crystal that really has none."], "caution": "Some of these results are doubtful; see the notes after them.", "structure": {"cell": {"a": 5.346, "c": 15.156}, "sites": [["Eu", "3a", 0, 0, 0], ["Pd", "3b", 0, 0, 0.5], ["F", "18f", 0.0269, 0.372, 0.2452]], "relaxed_in": "r²SCAN", "starting_structure": "a calculated one, made by putting other elements into a structure from the Materials Project or the Crystallography Open Database and relaxing it with the learned potential PET-OMat"}, "values": {"curie_temperature_K": null}, "ground_state": {"method": "r²SCAN", "program": "dft", "energy_above_hull_meV_per_atom": 90, "magnetic_order": "ferromagnetic"}, "notes_on_the_results": {"notes": ["None of the figures below is given as a value, since its Eu has the moment of the trivalent ion, whose real orbital moment cancels its spin, so that the real crystal may lack the model's spins on Eu.", "In this calculation it is an insulator, with a gap of 0.59 eV. That is judged on a k-mesh, between whose points so narrow a gap may close. Its spins are Eu 6.04 and Pd 0.95 μB, with what they induce around them.", "The chief couplings in meV, each with the first atom's number of such neighbours: Eu–Pd +8.9 (2 at 3.99 Å), +0.4 (4 at 3.99 Å); Pd–Pd −0.05 (4 at 5.35 Å), +0.02 (2 at 5.35 Å), −0.7 (2 at 7.98 Å), +0.1 (4 at 7.98 Å).", "All of one atom's couplings add up to: Eu +19.6, Pd +18.2 meV. The model fades them out between 7 and 14 Å, and each sum is of the faded ones, though the chief couplings are given whole. Pairs that the crystal's symmetry relates have different couplings in this order, which no Heisenberg model on a rigid lattice would give. One cause may be that the order strains the cell, so that the pairs' lengths differ from those listed by up to 0.11 Å. The couplings are therefore averaged for all but the magnons, and then add up to: Eu +19.6, Pd +18.2 meV.", "In the model this order is stable against every small turn, so no spiral, canting or other order lies lower.", "In a classical Monte Carlo (UppASD) it orders at 52 K, against 73 K in mean field. The Curie–Weiss temperature is +23 K for these classical spins.", "Magnons, by UppASD's linear spin-wave theory without anisotropy: their band is 48 meV wide, and the stiffness D of ħω = Dq² is 11 meV Å², the geometric mean of three principal values that run from 3.9 to 72. That is an exchange stiffness A of 0.26 pJ/m.", "With the same couplings, quantum spins that all had one S would have mean-field and Curie–Weiss temperatures (S + 1)/S times as large as these classical ones. But the model's moments differ in size, and if the real spins do too, no such factor holds.", "The remaining notes are on the crystal's structure and ground state.", "Its Eu has a moment of about 6 μB, which marks it as trivalent, or nearly so. The real trivalent ion has no moment in its ground state, since its orbital moment, which is left out here, cancels its spin. r²SCAN also puts its one empty majority-spin 4f level at or just above the Fermi level, which closes any real gap or makes it far too narrow.", "A distortion to a lower symmetry strains the crystal by up to 2.5% and shifts atoms by up to 0.07 Å, which is averaged out in the structure that is given."]}, "run_times": {"this_property": ["r²SCAN+U single point (16 atoms, 60 k-points, spin-polarised, light settings): 14 s on 16 vCPUs (Intel Xeon).", "r²SCAN+U single point with exchange couplings (16 atoms, 120 k-points, spin-polarised): 22 min on 16 vCPUs (Intel Xeon).", "UppASD, classical Heisenberg Monte Carlo temperature scan with the model's ground state and spin waves (4 spins and 372 couplings per cell, supercells of some thousands of spins): 22 s on 16 vCPUs (AMD EPYC).", "Together these used 6.1 vCPU-hours."]}}